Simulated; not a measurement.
{"formula": "ZnMo2O4", "space_group": "P-1", "property": "relaxed structure and formation energy", "method": {"name": "r²SCAN+U (U = 2.7 eV on Mo)", "program": "our DFT code", "known_error": "On oxides and halides with a U in our tests, it missed measured formation enthalpies by 0.03 eV per atom and volumes by 1% on average. Its competing phases and elements may have used any of our builds. Put on one zero, their energies agreed within 0.13 meV per atom in nine of ten, but about one magnetic run in fifty ended in another state."}, "notes": ["DFT took every step of the relaxation. No distortion of lower symmetry was looked for, except any that an order of spins or orbitals brings, so the crystal may be unstable against one.", "The hull is built from a list of measured and predicted phases of these elements, in the same method. Most of those were relaxed by a learned potential and then loosely by DFT, which in a few left the potential's cell as it was.", "The energies of the metals with a U, and of O₂, F₂ and Cl₂, each have a shift that is fitted to measured formation enthalpies.", "A label such as Mo1 counts that element's sites, in the structure's order.", "The formation energy is relative to hcp Zn, Mo's fitted energy and O₂'s fitted energy.", "In r²SCAN+U, our DFT code puts Mo₂O₃, of which our lists have no measured sample, 0.2 eV per Mo below a mixture of Mo and MoO₂, with the metal at its fitted energy. VASP, whose U acts on other orbitals, puts it 0.1 eV above. So the energy of a reaction in which trivalent Mo changes its valence is unsure by a few tenths of an eV per Mo, which can bear on the energy above the hull.", "Its gap is called direct or indirect in the zone of the magnetic cell, which is twice as large as the crystal's primitive cell and folds its bands.", "The gap in r²SCAN+U may be too narrow, but a U on Mo or W can also open a gap in a crystal that is really a metal.", "r²SCAN+U can choose the wrong magnetic order, or give one to a crystal that really has none."], "caution": "Some of these results are doubtful; see the notes after them.", "values": {"formation_energy_eV_per_atom": -1.757, "energy_above_hull_meV_per_atom": 123, "band_gap_eV": 0.54, "gap_is_direct": false, "least_direct_gap_eV": 0.56, "density_g_per_cm3": 5.97, "volume_Å3_per_atom": 12.77, "magnetic_order": "antiferromagnetic", "kind_of_order_is_decided_in_this_method": true, "net_moment_μB_per_formula_unit": 0.0, "dimensions_of_bonding": 3, "is_polar": false, "nearest_neighbours_Å": {"Zn–O": 1.93, "Mo–O": 1.94}, "neighbours": {"Zn": "2 O at 1.93 and 1.98 Å (108° apart) and 1 Zn at 2.28 Å", "Mo1": "6 O at 1.94 to 2.17 Å [MoO₆ octahedron, uneven bonds, angles 76 to 104°]", "Mo2": "6 O at 2.09 to 2.15 Å [MoO₆ octahedron, angles 80 to 101°]", "O1": "3 Mo (1 at 1.94 and 2 at 2.09 Å)", "O2 and O3": "1 Zn at 1.93 to 1.98 Å and 3 Mo at 2.13 to 2.17 Å", "O4": "3 Mo (1 at 1.98, 1 at 2.11 and 1 at 2.12 Å)"}, "shortest_distances_of_other_pairs_Å": {"Mo–Mo": 3.23, "Zn–Mo": 3.37}, "lowest_mixture_of_other_formulas": [{"formula": "Mo2O3", "space_group": "R-3c", "share_of_atoms": 0.714, "formation_energy_eV_per_atom": -1.926, "structure_is_by_analogy": true}, {"formula": "ZnO", "space_group": "P6_3mc", "share_of_atoms": 0.286, "formation_energy_eV_per_atom": -1.71, "structure_is_from": "the Materials Project"}], "energy_above_that_mixture_meV_per_atom": 108}, "structure": {"cell": {"a": 3.227, "b": 7.49, "c": 7.801, "alpha": 78.48, "beta": 79.42, "gamma": 78.02}, "sites": [["Zn", "2i", 0.1053, 0.4062, 0.3954], ["Mo", "2i", 0.1657, 0.0092, 0.691], ["Mo", "2i", 0.3576, 0.3181, 0.9644], ["O", "2i", 0.1314, 0.8255, 0.9044], ["O", "2i", 0.1791, 0.508, 0.146], ["O", "2i", 0.2203, 0.1328, 0.4184], ["O", "2i", 0.4608, 0.8517, 0.2336]], "relaxed_in": "r²SCAN+U (U = 2.7 eV on Mo)", "before_relaxation": {"source": "a calculated one from the Materials Project", "space_group": "P1", "cell": {"a": 3.25, "b": 7.592, "c": 7.77, "alpha": 81.02, "beta": 79.88, "gamma": 79.68}, "sites": [["Zn", "1a", 0, 0, 0], ["Zn", "1a", 0.3795, 0.1543, 0.1982], ["Mo", "1a", 0.0648, 0.8984, 0.5645], ["Mo", "1a", 0.3643, 0.2642, 0.6319], ["Mo", "1a", 0.566, 0.5797, 0.9094], ["Mo", "1a", 0.8664, 0.5817, 0.2869], ["O", "1a", 0.1467, 0.44, 0.8302], ["O", "1a", 0.2859, 0.7228, 0.3656], ["O", "1a", 0.47, 0.4389, 0.1705], ["O", "1a", 0.5339, 0.0682, 0.4435], ["O", "1a", 0.5635, 0.7626, 0.7003], ["O", "1a", 0.8662, 0.4003, 0.4964], ["O", "1a", 0.8928, 0.0955, 0.7516], ["O", "1a", 0.9597, 0.7237, 0.0247]]}}, "notes_on_the_results": {"notes": ["The crystal's relaxation began in space group P1 with 14 atoms in the primitive cell, and ended within 0.03 Å of the higher symmetry of space group P-1.", "Through its 6 O, each Mo shares edges with 4 Mo, and corners with 4 Mo (Mo–O–Mo 125 to 132°). That count leaves out Zn.", "Started from a learned potential's guess instead, DFT relaxes the crystal into another form, which isn't clearly lower.", "The crystal lies 123 meV per atom above another structure of this formula, one from the Materials Project in space group Fd-3m. That structure has a formation energy of −1.880 eV per atom and 12.0 Å³ per atom, and is listed with 14 atoms in its primitive cell. On its own mesh of k-points, that structure's gap is 2.5 eV in r²SCAN+U (a full calculation may find another magnetic order, and a gap that differs by about 1 eV).", "Occupations of the d shells' natural orbitals, out of 1 for each spin, with U = 2.7 eV on Mo: Mo2, majority 0.98, 0.95, 0.93, 0.31, 0.30 and minority 0.25 × 2, 0.10 × 2, 0.09; Mo1, majority 0.98, 0.97, 0.48, 0.37, 0.33 and minority 0.30, 0.28, 0.17, 0.13, 0.11.", "The electrons with a U may settle in several states, and this is the lowest that a search found in this cell.", "A U works against bonds between atoms of Mo or W, and favours moments in their place. In our tests the U stretched the Mo–Mo pairs of four halides 0.6 to 0.7 Å beyond their measured lengths, which r²SCAN alone missed by 0.2 to 0.3. It stretched two other crystals' by 0.2, and left several as they were. In this crystal, atoms of Mo or W have moments, and their polyhedra share edges or faces. Not all such neighbours really bond. But if these do, their moments, their couplings and the gap may be false, and a form with shorter bonds may be more stable. An oxide may also seem much more stable than it is: of 36 with such moments, the U lowered the energy above the hull in 28, and by over 100 meV per atom in 11."]}, "run_times": {"relaxation_and_ground_state": ["The learned potential PET-MAD, first guess at the structure, which DFT may not use (14 atoms): 21 s on 4 vCPUs (Intel Xeon).", "Our DFT code, r²SCAN+U single point, 3 runs (14 atoms, 64 k-points, spin-polarised): 3.8 to 9.2 min each on 4 vCPUs (AMD EPYC), summing to 21 min.", "Our DFT code, r²SCAN+U search for the lowest filling of the orbitals, 4 runs (spin-polarised, light settings): from 31 s (28 atoms, 10 k-points) to 3.6 min (14 atoms, 20 k-points) on 4 vCPUs (AMD EPYC), summing to 8.1 min.", "Our DFT code, r²SCAN+U single point, 9 runs (14 atoms): from 15 s (108 k-points, light settings) to 1.8 min (64 k-points, spin-polarised) on 4 vCPUs (AMD EPYC), summing to 6.2 min.", "Our DFT code, r²SCAN+U single point, 87 runs (spin-polarised): from 7 s (28 atoms, 16 k-points, light settings) to 62 s (56 atoms, 36 k-points, light settings) on 16 vCPUs (AMD EPYC), summing to 31 min.", "Our DFT code, r²SCAN+U relaxation, 22 runs (spin-polarised): from 33 s (14 atoms, 252 k-points, 3 steps) to 4.0 min (14 atoms, 312 k-points, 17 steps) on 16 vCPUs (AMD EPYC), summing to 34 min.", "Our DFT code, r²SCAN+U single point with band energies, 2 runs (28 atoms, 128 k-points, spin-polarised): 56 s (bands at 75 k-points) and 67 s (bands at 207 k-points) on 16 vCPUs (AMD EPYC).", "Together these used 20 vCPU-hours."]}}